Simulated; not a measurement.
{"formula": "BaMg2P2", "space_group": "P-3m1", "property": "point defect", "of": {"defect": "Ba on Mg's site"}, "method": {"name": "r²SCAN+rVV10 supercell at one k-point, searched from several starting structures in PBEsol, corrected for its size, and set against HSE06's band edges", "program": "VASP 6.6.1, with our DFT code for the band edges and the permittivity, and pydefect 0.10.1 for the correction", "known_error": "This sort of defect wasn't checked systematically, but donors' levels deeper than 0.1 eV were 0.4 eV from measured ones on average, and anion vacancies' 0.6 eV, and localised holes were up to 0.8 eV too deep; formation energies were 0.5 eV off for Schottky and Frenkel pairs, nearly all in halides, and a like calculation of neutral oxygen vacancies was 0.8 eV off."}, "notes": ["Charges from +2 to −2 were calculated, in a supercell of 50 atoms whose images lie 10.7 Å apart. There, at one mean-value k-point, away from Γ, VASP relaxed 16 defect structures with PBEsol, and then, with r²SCAN+rVV10, the best at each charge that the defect held. A relaxation stops, often at its first step in the second functional, once it is predicted to gain under 4 meV more in the first or 8 meV in the second, and that gain is counted. One that runs out of steps may have up to 50 meV left. The size correction (after Kumagai and Oba) uses a static permittivity of 13.3 to 15.6 by axis.", "The remaining notes are on the crystal's structure and ground state.", "The gap in r²SCAN+rVV10 is typically 20 to 30% too narrow, by our tests."], "caution": "Some of these results are doubtful; see the notes after them.", "structure": {"cell": {"a": 4.354, "c": 7.581}, "sites": [["Ba", "1a", 0, 0, 0], ["Mg", "2d", "1/3", "2/3", 0.3772], ["P", "2d", "1/3", "2/3", 0.7231]], "relaxed_in": "r²SCAN+rVV10", "starting_structure": "a calculated one from the Materials Project"}, "values": {"host_band_gap_eV": 1.79, "stable_charges": [1, 0], "transition_levels": [{"charges": "+1/0", "above_valence_band_eV": 0.1, "below_conduction_band_eV": 1.68}], "formation_energy_with_fermi_level_at_valence_band_top_eV": {"+1": 1.69, "0": 1.79}, "formation_energy_with_fermi_level_in_mid_gap_eV": 1.79, "growth_for_these_energies": {"favours_the_defect": "most", "chemical_potentials_from_elements_at_0_K_eV": {"Ba": -0.43, "Mg": -0.03}, "in_equilibrium_with": ["solid Ba₂MgP₂ from our own calculations"]}, "opposite_growth": {"chemical_potentials_from_elements_at_0_K_eV": {"Ba": -1.61, "Mg": 0.0}, "in_equilibrium_with": ["solid Mg₃P₂ from the Materials Project"], "adds_to_formation_energy_eV": 1.2}, "unpaired_electrons": {"+1": 1, "0": 0}}, "ground_state": {"method": "r²SCAN+rVV10", "program": "our DFT code", "energy_above_hull_meV_per_atom": 0, "magnetic_order": "none"}, "notes_on_the_results": {"notes": ["Aligned by the mean electrostatic potential, HSE06's valence-band top lies 0.28 eV below r²SCAN+rVV10's, and its conduction-band bottom 0.11 eV above r²SCAN+rVV10's, whose gap is 1.40 eV with the supercell's settings. Unless it is said below, a deep level stays put while those edges move, so its depth changes by that edge's shift.", "At the level (+1/0) the hole is localised on a single P (one with 4 Ba and 3 Mg neighbours), though it is at the point of spreading. Its energy is taken from the orbital that it empties, in the distorted cell with that orbital filled, since r²SCAN would spread it out, and moves with the valence-band top from r²SCAN to HSE06. In our tests holes that spread this far over their neighbours came out 0.2 to 0.3 eV too deep in a cell of the usual size.", "At a charge of 0, it has 4 P at 2.94 Å and 3 Mg at 3.37 Å, where Mg had 4 P at 2.63 Å and 3 Mg at 3.13 Å, and lies 0.3 Å off the site. At a charge of +1 the defect has the localised hole. 42% of its orbital is on one P, with 14% on one Ba and 19% in all on two more P, up to 5.2 Å away. The first P's 3 bonds to Mg, of 2.54 to 2.65 Å, lengthen by between 0.00 and 0.06 Å, and its 4 bonds to Ba, of 2.93 to 3.46 Å, change by between −0.05 and +0.32 Å. The P moves 0.23 Å relative to those neighbours.", "At a charge of +2 at least one starting structure didn't settle, or rearranged the whole cell, and is left out.", "These further numbers aren't settled. The distortion that traps the hole costs 0.56 eV, so that its light would peak at 1.12 eV.", "At a charge of +1 the hole is no deeper than so loose a carrier can come out too deep, so it may not be localised at all. The level (+1/0) lies so near the valence-band top that the charge +1 may not be stable. An electron that might trap itself beside it wasn't sought. Only the nearest neighbours are listed, so longer bonds may be left out."]}, "run_times": {"this_property": ["Our DFT code, r²SCAN single point, 2 runs (5 atoms): 5 s (81 k-points) and 7 s (375 k-points) on 4 vCPUs (AMD EPYC).", "Our DFT code, r²SCAN single point with band energies, 4 runs (5 atoms): from 4 s (81 k-points, bands at 12 k-points) to 7 s (81 k-points, bands at 68 k-points) on 4 vCPUs (AMD EPYC), summing to 23 s.", "Our DFT code, HSE06 single point (5 atoms, 144 k-points): 18 s on 16 vCPUs (AMD EPYC).", "Our DFT code, r²SCAN DFPT Γ-point phonons, permittivity and Born charges with their ground state (5 atoms, 144 k-points, further k-points of its own for the field's response): 20 s on 16 vCPUs (AMD EPYC).", "pydefect, finite-size charge corrections, 20 runs: 2 to 3 s each on 4 vCPUs, summing to 44 s.", "Its runs, timed or not, include those on the perfect crystal, and any on an element, but not those behind its hull of competing phases."]}}